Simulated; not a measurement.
{"formula": "PaRuPt2", "space_group": "P4/mmm", "property": "electric field gradients and quadrupole couplings", "method": {"name": "r²SCAN", "program": "dft", "known_error": "These runs use's own PAW data, which differ from the ground state's."}, "notes": ["The gradients are for atoms at rest. Vzz is the tensor's principal value of largest size. A coupling is the size of eQVzz/h, for the isotope's tabulated quadrupole moment Q (Stone, IAEA, INDC(NDS)-0833, 2021).", "Spin–orbit coupling is left out, which can move the gradients at and beside Pa and Pt. In our tests it moved some heavy elements' by next to nothing, and Bi's in Bi₂Se₃ by over half.", "We haven't compared a gradient at Pt with measurement, so the known error doesn't cover it.", "The remaining notes are on the crystal's structure and ground state.", "Few compounds of Pa have been made, so a missing competing phase is likelier than usual.", "DFT can miss strong correlation in the 5f bands of protactinium, so the real states at the Fermi level may be quite different."], "caution": "Some of these results are doubtful; see the notes after them.", "structure": {"cell": {"a": 3.996, "c": 4.296}, "sites": [["Pa", "1a", 0, 0, 0], ["Ru", "1c", 0.5, 0.5, 0], ["Pt", "2e", 0, 0.5, 0.5]], "relaxed_in": "r²SCAN", "starting_structure": "a calculated one from the Open Quantum Materials Database"}, "values": {"sites": {"Pa": {"Vzz_1e21_V_per_m2": null}, "Ru": {"Vzz_1e21_V_per_m2": -6.63, "asymmetry": 0.0, "isotope": "101Ru", "quadrupole_coupling_size_MHz": 73.7, "highest_NQR_line_MHz": 22.1}, "Pt": {"Vzz_1e21_V_per_m2": -13.7, "asymmetry": 0.25, "Vzz_axis": "at right angles to c"}}}, "ground_state": {"method": "r²SCAN", "program": "dft", "energy_above_hull_meV_per_atom": 0, "magnetic_order": "none"}, "notes_on_the_results": {"notes": ["In 10²¹ V/m², Vzz comes out as −19.2 (asymmetry 0.00) at Pa. That isn't given as a value, since the f shell may be partly filled, and this calculation can't be relied on for which of its orbitals are filled.", "By Löwdin's projections in the DFT code, Pt's d orbitals hold 8.82 electrons, and dxy + dx²−y² − (dxz + dyz)/2 − dz² is −0.05, with z along the axis of Vzz. These counts move charge from anions to cations, so they compare only between sites with like neighbours, and to about 0.03 electron. A positive imbalance makes Vzz more positive, but uneven p orbitals, which aren't counted, often outweigh it.", "The gradient at Pt is what is left of large parts that cancel.", "At Ru, a coarser mesh of k-points may change the gradient by up to a quarter, or by 0.04 × 10²¹ V/m² where it is small."]}, "run_times": {"this_property": ["r²SCAN single point with electric field gradients (4 atoms, 14,112 k-points): 64 s on 4 vCPUs (Intel Xeon).", "r²SCAN single point with electric field gradients on a coarser k-mesh as a check (4 atoms, 5,780 k-points): 66 s on 4 vCPUs (Intel Xeon).", "r²SCAN single point (4 atoms, 3,136 k-points): 40 s on 4 vCPUs (Intel Xeon).", "Together these used 11 vCPU-minutes."]}}